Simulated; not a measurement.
{"formula": "Na2LaNdSe4", "space_group": "P2/m", "property": "orbital make-up of the electronic states", "method": {"name": "r²SCAN+rVV10, with Löwdin's projections of the states", "program": "our DFT code", "known_error": "In our tests on 61 crystals, our DFT code and VASP agreed within 0.05 eV on a centre and 1 point on a share nine times in ten, but another choice of orbitals often changes a share by 10 to 60% of itself, and typically moves a centre by 0.1 eV, or by 0.3 for an early metal's d and 0.7 for a metal's p."}, "notes": ["Our DFT code projects the states on free atoms' orbitals, made orthogonal by Löwdin's method, and our own script averages over energy, so counts and shares are approximate.", "A shell's centre is the mean energy of the middle 80% of its filled states, over all its element's atoms, and its marks are the means around their 10% and 90% points. Its count includes its share of the bonds, so a formally empty shell has one too.", "The shares of the highest filled and the lowest empty state are means over any states that are degenerate with them. Those within 0.3 eV can differ, since a flatter band nearby can outweigh that state.", "The rest of the states lies in shells that aren't named, such as most elements' outer s, or in no orbital, as between the atoms. Most metals' empty p shells aren't projected on, so their neighbours' counts and shares take in part of that weight.", "The d shells of La and Nd are wide enough to take in part of the neighbours' states, so their weight in the filled states can be too high.", "The f shell of La is empty in the free atom, so its count is mixed in from other states, and its weight in the filled states depends much on the projection.", "These states are calculated without spin–orbit coupling, which would split Se 4p.", "The remaining notes are on the crystal's structure and ground state.", "Nd is calculated as trivalent, with its 4f electrons held in the core, so their moment and levels are left out. Its PAW file is pslibrary's, regenerated with an added f projector that was set by agreement with VASP.", "The gap in r²SCAN+rVV10 is usually too narrow, but the 4f levels that are left out, above all Pr's and Tb's, can really lie inside a wide gap, and make the real one narrower still."], "structure": {"cell": {"a": 7.295, "b": 4.298, "c": 7.447, "beta": 109.89}, "sites": [["Na", "1a", 0, 0, 0], ["Na", "1f", 0, 0.5, 0.5], ["La", "1e", 0.5, 0.5, 0], ["Nd", "1g", 0.5, 0, 0.5], ["Se", "2m", 0.258, 0, 0.7488], ["Se", "2n", 0.2593, 0.5, 0.2567]], "relaxed_in": "r²SCAN+rVV10", "starting_structure": "a calculated one from the Alexandria database"}, "values": {"filled_shells": {"La 5d": {"electrons_per_atom": 1.8, "centre_eV": null, "lower_mark_eV": null, "upper_mark_eV": -0.9}, "La 4f": {"electrons_per_atom": 0.2, "centre_eV": -0.8, "lower_mark_eV": -3.5, "upper_mark_eV": -0.2}, "Nd 5d": {"electrons_per_atom": 1.8, "centre_eV": null, "lower_mark_eV": null, "upper_mark_eV": -0.9}, "Se 4p": {"electrons_per_atom": 4.9, "centre_eV": -1.33, "lower_mark_eV": -2.4, "upper_mark_eV": -0.4}}, "shares_within_0.3_eV_of_the_valence_band_top_percent": {"Se 4p": 93, "La 4f": 3, "La 5d": 1, "Nd 5d": 1, "the rest": 2}, "shares_within_0.3_eV_of_the_conduction_band_bottom_percent": {"Nd 5d": 45, "La 5d": 35, "Se 4p": 9, "La 4f": 2, "the rest": 9}, "shares_of_the_highest_filled_state_percent": {"Se 4p": 94, "La 4f": 4, "the rest": 2}, "shares_of_the_lowest_empty_state_percent": {"Nd 5d": 49, "La 5d": 34, "Se 4p": 8, "the rest": 8}}, "ground_state": {"method": "r²SCAN+rVV10", "program": "our DFT code", "energy_above_hull_meV_per_atom": 1, "magnetic_order_without_4f_moments": "none"}, "notes_on_the_results": {"notes": ["Part of La 5d lies far down, among the s bands, which pull its lower mark down to −10.3 eV, and can pull its centre too, which comes out at −2.43 eV, so neither is given as a value.", "Part of Nd 5d lies far down, among the s bands, which pull its lower mark down to −9.6 eV, and can pull its centre too, which comes out at −2.31 eV, so neither is given as a value.", "Energies are from the valence-band top, and states are counted down to −12 eV, or −17 for La 5d, Nd 5d and Se 4p. A shell may have gaps between its marks, so its centre is a mean and needn't be a level. Weight in a distant band can pull a mark far out, and the centre too."]}, "run_times": {"this_property": ["Our DFT code, r²SCAN+rVV10 single point with density of states (8 atoms, 96 k-points, 832-point k-mesh for the density of states): 31 s on 16 vCPUs (Intel Xeon)."]}}